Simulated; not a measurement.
{"series": "SiH2Cl2* → SiH2Cl* + Cl* on δ-Ni₂Si(100)", "what_changes": "the layer that covers the face", "about": "These values are gathered from the members' own records, and the series may have further members that aren't given here. A pair of members is compared in the methods that have both. The methods disagree on it if two put it in opposite orders, each by more than any stated margin, and it's otherwise too close to tell if one is within that margin. Signs are counted likewise. A percentage is null where the mean size is within the margin. Agreement between methods doesn't show that they're right.", "quantities": [{"quantity": "the top above the free molecule, in eV", "methods_and_checks": ["Plane-wave PAW DFT. rev-vdW-DF2 made the structures and vibrations, from starts that learned potentials proposed, and r²SCAN+rVV10, optB88-vdW and RPBE are single points on those structures. optB88-vdW is close kin to rev-vdW-DF2, so their agreement shows little. RPBE has no dispersion, so it binds large fragments too weakly, to the slab and to each other. A star marks what is adsorbed. Energies are electronic, with no zero-point energy unless they say so. PET-MAD ran with D3 dispersion. A covered cell keeps its whole layer, and no barrier to getting through that is counted. Against 15 barriers of small molecules on Ru, Rh, Ir and NiAl, derived from measurements (three are those of functionals that match molecular beams, one of them RPBE), the mean absolute error was 0.41 eV (46% of the mean size) in rev-vdW-DF2, 0.50 (55%) in r²SCAN+rVV10, 0.35 (39%) in optB88-vdW and 0.16 (18%) in RPBE. On average rev-vdW-DF2 put the 7 from the gas 0.56 eV (77%) too low, the 5 splittings on the surface 0.29 eV (31%) too low and the 3 recombinations 0.28 eV (22%) too high. In rev-vdW-DF2, 29 differences between them of over 0.2 eV (0.87 on average) were 58% off, and 86% had the right sign. So rev-vdW-DF2 missed our pass mark (0.2 eV and 25%, with differences under 50% off and 85% right in sign). RPBE met it. Trends between faces are barely tested. No measured case had a halogen, a precursor or a large ligand, or was on Mo or a silicide. That check is of clean faces. Among spectators only two values were checked, water's binding among O on Ru and CO's barrier to burning among O on Rh (with 0.44 of a layer, against the measured 0.5), and the mean absolute error was 0.18 eV (20% of the mean size) in rev-vdW-DF2, 0.33 (37%) in r²SCAN+rVV10, 0.18 (21%) in optB88-vdW and 0.27 (30%) in RPBE. These are too few for a pass."], "members": [{"member": "none", "rev-vdW-DF2": -1.28, "r²SCAN+rVV10": -1.49, "optB88-vdW": -1.13, "RPBE": -0.33}, {"member": "CH2CHCH2*, 3 in the cell, or 2.9 a nm²", "note": "Its own record lists doubts. ", "rev-vdW-DF2": -0.28, "r²SCAN+rVV10": -0.5, "optB88-vdW": -0.21, "RPBE": 1.07}, {"member": "PF3*, 3 in the cell, or 2.9 a nm²", "note": "Its own record lists doubts. ", "rev-vdW-DF2": -0.92, "r²SCAN+rVV10": -1.11, "optB88-vdW": -0.89, "RPBE": 0.33}, {"member": "CO*, 6 in the cell, or 5.7 a nm²", "note": "Its own record lists doubts. ", "rev-vdW-DF2": -0.31, "r²SCAN+rVV10": -0.49, "optB88-vdW": -0.36, "RPBE": 1.04}, {"member": "Cl*, 6 in the cell, or 5.7 a nm²", "note": "Its own record lists doubts.", "rev-vdW-DF2": -0.54, "r²SCAN+rVV10": -0.78, "optB88-vdW": -0.44, "RPBE": 0.8}, {"member": "Si*, 14 in the cell, or 13.4 a nm²", "note": "Its own record lists doubts.", "rev-vdW-DF2": -0.04, "r²SCAN+rVV10": -0.1, "optB88-vdW": -0.07, "RPBE": 0.69}], "agreement": {"margin": 0.05, "all methods but RPBE": {"on_each_member's_sign": {"agree": 5, "disagree": 0, "too_close_to_tell": 1}, "on_each_pair's_order": {"agree": 14, "disagree": 0, "too_close_to_tell": 1}}, "all methods": {"on_each_member's_sign": {"agree": 1, "disagree": 5}, "on_each_pair's_order": {"agree": 11, "disagree": 3, "too_close_to_tell": 1}}, "r²SCAN+rVV10 against rev-vdW-DF2": {"on_each_member's_sign": {"agree": 5, "disagree": 0, "too_close_to_tell": 1}, "on_each_pair's_order": {"agree": 14, "disagree": 0, "too_close_to_tell": 1}, "mean_difference": -0.183, "mean_absolute_difference_as_percent_of_the_mean_size": 32.6, "mean_absolute_difference_in_changes_between_members_as_percent_of_their_mean_size": 12.5}, "optB88-vdW against rev-vdW-DF2": {"on_each_member's_sign": {"agree": 5, "disagree": 0, "too_close_to_tell": 1}, "on_each_pair's_order": {"agree": 14, "disagree": 0, "too_close_to_tell": 1}, "mean_difference": 0.045, "mean_absolute_difference_as_percent_of_the_mean_size": 12.8, "mean_absolute_difference_in_changes_between_members_as_percent_of_their_mean_size": 17.1}, "RPBE against rev-vdW-DF2": {"on_each_member's_sign": {"agree": 1, "disagree": 4, "too_close_to_tell": 1}, "on_each_pair's_order": {"agree": 11, "disagree": 3, "too_close_to_tell": 1}, "mean_difference": 1.16, "mean_absolute_difference_as_percent_of_the_mean_size": 206.8, "mean_absolute_difference_in_changes_between_members_as_percent_of_their_mean_size": 52.6}}}]}